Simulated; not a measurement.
{"formula": "CuF3", "space_group": "P6_322", "property": "altermagnetism and spin splitting", "method": {"name": "r²SCAN", "program": "dft", "known_error": "Its classing of a given order agreed with a second analysis for all 137 antiferromagnets in our tests, and r²SCAN overstated the largest splitting by 40% in the one metal that we set against photoemission (Yang et al., arXiv:2405.12575)."}, "notes": ["In the calculated order, spins are opposed in all of the Cu–Cu pairs at 3.49 Å and in none at 4.42 Å. The real crystal's pattern can be another.", "The remaining notes are on the crystal's structure and ground state.", "r²SCAN can choose the wrong magnetic order, or give one to a crystal that really has none."], "caution": "The crystal's structure or ground state is in some doubt; see the notes after the results.", "structure": {"cell": {"a": 4.673, "c": 4.417}, "sites": [["Cu", "2c", "1/3", "2/3", 0.25], ["F", "6g", 0.6551, 0, 0]], "relaxed_in": "r²SCAN", "starting_structure": "a guess, made by putting other elements into another crystal's structure, and relaxing or resizing it with learned potentials"}, "values": {"is_altermagnet": true, "largest_spin_moment_within_a_sphere_μB": 1.12, "wave_type": "g", "mean_splitting_in_the_top_1_eV_of_filled_states_eV": 0.029, "mean_splitting_in_the_bottom_1_eV_of_empty_states_eV": 0.067, "largest_splitting_in_those_filled_states_eV": 0.225, "is_clearly_below_other_sorts_of_order": true, "best_other_order_less_best_altermagnet_meV_per_magnetic_atom": 39}, "ground_state": {"method": "r²SCAN", "program": "dft", "energy_above_hull_meV_per_atom": 21, "magnetic_order": "antiferromagnetic"}, "notes_on_the_results": {"notes": ["It is an altermagnet, of g-wave type. No translation or inversion takes one spin's atoms to the other's, but a sixfold screw rotation does. So the two spins' bands are split, with a sign that changes across four surfaces through Γ. Of the orders that were searched, the best that isn't an altermagnet lies 39 meV per Cu higher. That compares the best order of each sort on the structure and k-points of the search's rougher runs, and so leaves out what each gains by relaxing. An order that alternates from cell to cell is no altermagnet. For each of the 3 distinct ways to double the cell, the one that is most like this order was also run, with no atom moved from this order's own relaxed structure. The lowest of those, which alternates across the (100) planes, lies 57 meV per Cu higher. The energy that is given for the best other order counts the lowest of the doubled cells too.", "The splittings leave out spin–orbit coupling, and are between each band and the same band of the other spin at its k-point. A mean splitting is over a mesh of 1,009 k-points that is skewed to keep off the planes where symmetry allows no splitting. The largest splitting found in the top 1 eV of the filled states is 0.22 eV, between −0.64 and −0.41 eV from the valence top, at a point near k = (0.33, 0.3, 0.27). Bands are paired in order of energy, which understates a splitting where they cross. Here k is in the reciprocal axes of the conventional cell.", "The remaining notes are on the crystal's structure and ground state.", "The crystal lies 21 meV per atom above another structure of this formula, one from our own calculations in space group R-3c.", "Without a U, the gap in r²SCAN of a compound with moments on an open d shell can be several times too narrow."]}, "run_times": {"this_property": ["r²SCAN single point with band energies (8 atoms, 576 k-points, bands at 504 k-points, spin-polarised): 15 s on 16 vCPUs (AMD EPYC).", "r²SCAN single point, 3 runs (spin-polarised): from 14 s (8 atoms, 288 k-points) to 25 s (16 atoms, 144 k-points) on 4 vCPUs (AMD EPYC), summing to 56 s.", "r²SCAN single point (16 atoms, 144 k-points, spin-polarised): 11 s on 16 vCPUs (AMD EPYC).", "Together these used 11 vCPU-minutes."]}}